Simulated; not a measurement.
{"formula": "BaAg3Bi2", "space_group": "C2/m", "property": "plasma frequency and Fermi velocity", "method": {"name": "r²SCAN+rVV10", "program": "The DFT code and BoltzTraP2 26.3.1", "known_error": "In our tests on 28 metals, its plasma frequencies missed the measured ones by 13% in the median and were mostly too high, most of all in the magnets Fe and FeSn, at 1.7 and 2.6 times the measured."}, "notes": ["BoltzTraP2 interpolated the bands from 520 irreducible k-points. The sums over the Fermi surface are at 300 K, without spin–orbit coupling. The plasma frequency is Drude's, unscreened. All electrons are taken to have one mean free path λ, which isn't calculated. Correlations that make electrons heavier are left out."], "values": {"plasma_frequency_eV": 2.77, "rms_fermi_velocity_1e5_m_per_s": 5.46, "resistivity_times_mean_free_path_1e-16_ohm_m2": 38.5, "lowest_plasma_frequency_eV": 1.37, "highest_plasma_frequency_eV": 3.52, "resistivity_times_mean_free_path_along_best_axis_1e-16_ohm_m2": 24.1, "resistivity_times_mean_free_path_along_worst_axis_1e-16_ohm_m2": 117}, "structure": {"cell": {"a": 17.987, "b": 4.713, "c": 8.503, "beta": 115.06}, "sites": [["Ba", "4i", 0.1412, 0, 0.0675], ["Ag", "4i", 0.0451, 0, 0.402], ["Ag", "4i", 0.3024, 0, 0.5278], ["Ag", "4i", 0.4126, 0, 0.3649], ["Bi", "4i", 0.1987, 0, 0.7103], ["Bi", "4i", 0.4764, 0, 0.8006]], "relaxed_in": "r²SCAN+rVV10", "starting_structure": "a calculated one from the Alexandria database"}, "ground_state": {"method": "r²SCAN+rVV10", "program": "dft", "energy_above_hull_meV_per_atom": 66, "magnetic_order": "none"}, "notes_on_the_results": {"notes": ["The plasma frequency is 3.52 eV along b, 2.95 along c and 1.37 normal to the bc plane, with a root mean square of 2.77. On their own k-mesh, these sums have 0.27 states per eV and atom at the Fermi level.", "The resistivity times λ is 24.1 × 10⁻¹⁶ Ω m² along b, 35.9 along c and 117 normal to the bc plane, with a harmonic mean of 38.5."]}, "run_times": {"this_property": ["r²SCAN+rVV10 single point with band energies, 5 runs (12 atoms, 135 k-points): from 15 s (bands at 72 k-points) to 45 s (bands at 520 k-points) on 16 vCPUs (Intel Xeon), summing to 2.7 min.", "BoltzTraP2, band interpolation and Boltzmann transport, 3 runs (12 atoms, 4 bands): from 3 s (72 irreducible k-points) to 4 s (176 irreducible k-points) on 4 vCPUs (AMD EPYC), summing to 10 s.", "Together these used 43 vCPU-minutes."]}}